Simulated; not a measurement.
{"formula": "BaSi6ON8", "space_group": "Imm2", "property": "point defect", "of": {"defect": "N vacancy", "site": ["N", "4c", 0.2282, 0, 0.4356]}, "method": {"name": "HSE06 supercell at one k-point, with the atoms held where r²SCAN left them after a search in PBEsol, and corrected for its size", "program": "VASP 6.6.1, with our DFT code for the band gap and the permittivities, and pydefect 0.10.1 for the correction", "known_error": "Seven anion vacancies' levels were 0.5 eV from measured ones on average."}, "notes": ["The remaining notes are on the crystal's structure and ground state.", "The gap in r²SCAN is typically 20 to 30% too narrow, by our tests."], "caution": "Some of these results are doubtful; see the notes after them.", "values": {"host_band_gap_eV": 5.62, "stable_charges": null, "transition_levels": [{"charges": "+3/+1", "above_valence_band_eV": null, "below_conduction_band_eV": null}, {"charges": "+1/0", "above_valence_band_eV": 3.71, "below_conduction_band_eV": 1.91}, {"charges": "0/-1", "above_valence_band_eV": 3.72, "below_conduction_band_eV": 1.9}, {"charges": "-1/-2", "above_valence_band_eV": 4.9, "below_conduction_band_eV": 0.72}, {"charges": "-2/-3", "above_valence_band_eV": 5.36, "below_conduction_band_eV": 0.26}]}, "structure": {"cell": {"a": 8.12, "b": 9.717, "c": 4.841}, "sites": [["Ba", "2a", 0, 0, 0], ["Si", "4d", 0, 0.339, 0.4615], ["Si", "8e", 0.1959, 0.3406, 0.9653], ["O", "2b", 0, 0.5, 0.379], ["N", "4c", 0.2282, 0, 0.4356], ["N", "4d", 0, 0.3121, 0.8111], ["N", "8e", 0.1747, 0.2776, 0.3037]], "relaxed_in": "r²SCAN", "starting_structure": "a calculated one from the Materials Project"}, "ground_state": {"method": "r²SCAN", "program": "our DFT code", "energy_above_hull_meV_per_atom": 0, "magnetic_order": "none"}, "notes_on_the_results": {"notes": ["Charges from +3 to −3 were calculated, in a supercell of 64 atoms whose images lie 9.5 Å apart. There, at one mean-value k-point, away from Γ, VASP relaxed 21 defect structures with PBEsol, and then, with r²SCAN, the best at each charge that the defect held. A relaxation stops, often at its first step in the second functional, once it is predicted to gain under 4 meV more in the first or 8 meV in the second, and that gain is counted. One that runs out of steps may have up to 50 meV left. The size correction (after Kumagai and Oba) uses a static permittivity of 11.3 to 11.9 by axis. Of three sites it is on the one that is lowest at a charge of +3, by 1.88 and 1.99 eV in PBEsol. Its other charges were started only there, and on another site its levels may differ.", "VASP then ran HSE06 on seven of the defect's structures and on the perfect cell, with the atoms held. Those are the states that were stable in r²SCAN or might become so, and the hybrid hasn't tested any other charge. The valence-band top is the perfect cell's highest level, moved by r²SCAN's step from its k-point to the true top, and the gap of 5.6 eV is HSE06's by our DFT code.", "The study in r²SCAN has these doubts. At a charge of +3, but for the move of the valence-band top to HSE06's, holes are bound hardly more deeply than in the perfect crystal, if at all, and may lie on the host. So that charge isn't counted. With the Fermi level at the valence-band top, O on N's site and a distant vacancy of O together cost 1.7 eV less, so there this vacancy may turn into such a pair. A separate search, for the crystal's doping limits, found this defect lower, with a formation energy at the valence-band top of 11.01 eV at a charge of −2, 16.13 eV at −3 and 22.47 eV at −4, though perhaps on another site. So a stable charge or a level may be missing or wrong here. Whether a charge more positive than +1 is stable isn't known, since that turns on an energy that this method can't give. The hybrid ran only on its structures, so a level beside a charge of +3 isn't settled here either.", "As the Fermi level rises through the gap, the defect's charge seems to go from +3 to +1, then 0, then −1, then −2, then −3. (+3/+1) isn't settled, and came out 0.61 eV above the valence-band top and 5.01 eV below the conduction-band bottom. It takes more than one electron at once (negative U), and there the charge +2 lies 0.18 eV higher. (+1/0) lies 3.71 eV above the valence-band top and 1.91 eV below the conduction-band bottom. (0/−1) lies 3.72 eV above the valence-band top and 1.90 eV below the conduction-band bottom. (−1/−2) lies 4.90 eV above the valence-band top and 0.72 eV below the conduction-band bottom. (−2/−3) lies 5.36 eV above the valence-band top and 0.26 eV below the conduction-band bottom.", "Counting from the valence-band top, the study from r²SCAN's energies, in the same gap, has (+3/+1) at 0.61 eV; (+1/0) at 3.71 eV; (0/−1) at 3.90 eV; (−1/−2) at 4.92 eV; (−2/−3) at 5.38 eV. Not all of that study's levels are settled.", "At a charge of +3, its 2 nearest Si (at first 1.67 Å away) move about 0.55 Å outwards. At a charge of +1, its 2 nearest Si (at first 1.67 Å away) move about 0.05 Å inwards. At a charge of 0, with one unpaired electron and 57% of the atoms' spin on two Si, its 2 nearest Si (at first 1.67 Å away) move about 0.05 Å inwards. At a charge of −1, its 2 nearest Si (at first 1.67 Å away) move about 0.1 Å outwards. At a charge of −2, with one unpaired electron and 53% of the atoms' spin on two Ba, its 2 nearest Si (at first 1.67 Å away) move by under 0.05 Å on average.", "That near the conduction-band bottom, and at so high a charge, (−2/−3) may not lie in the gap at all, given the error of the correction for the cell's size.", "The charge 0 is stable by only 0.01 eV, which is within this method's error, so it may not be stable at all. In the study in r²SCAN, the last electron at a charge of −3 is bound hardly more deeply, if at all, than one that traps itself in the perfect crystal, which gains perhaps 0.47 eV with its self-interaction avoided. So it may belong or pass to the host, and that charge may not be stable. HSE06 often makes so wide a gap too narrow, by a few tenths of an eV or, in the widest, by over 2 eV, so levels may lie further from one edge or both than is given, and one just inside the true gap may be missed."]}, "run_times": {"this_property": ["Our DFT code, r²SCAN single point (16 atoms, 45 k-points): 7 s on 4 vCPUs (AMD EPYC).", "Our DFT code, HSE06 single point with band energies (16 atoms, 32 k-points, bands at 3 k-points): 35 s on 16 vCPUs (AMD EPYC).", "Our DFT code, r²SCAN single point with band energies (16 atoms, 108 k-points, bands at 4 k-points): 18 s on 4 vCPUs (AMD EPYC).", "Our DFT code, r²SCAN DFPT Γ-point phonons, permittivity and Born charges with their ground state (16 atoms, 45 k-points, further k-points of its own for the field's response): 31 s on 16 vCPUs (AMD EPYC).", "pydefect, finite-size charge corrections, 30 runs: 2 to 3 s each on 4 vCPUs, summing to 70 s.", "Its runs, timed or not, include those on the perfect crystal, and the semilocal search for the defect's structures."]}}